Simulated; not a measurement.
{"formula": "Cs3K2OsO6", "space_group": "C2/m", "property": "Mössbauer parameters", "of": {"nucleus": "189Os"}, "method": {"name": "r²SCAN", "program": "dft", "known_error": "These runs use the DFT code's usual PAW data, as the ground state did."}, "notes": ["The parameters are for atoms at rest. Velocities are for the γ ray of 36.2 keV. The coupling is eQVzz, for the ground level's tabulated quadrupole moment Q of +860 mb (Stone, IAEA, INDC(NDS)-0833, 2021).", "The hyperfine field rests on the calculated magnetic order, leaves out its orbital and dipolar parts, which can be as large, and isn't given as a value. It has hardly been tested at this nucleus, and may be several times off.", "The isomer shift is against a source of ¹⁸⁹Ir, from the density at the nucleus by a straight line that is fitted to the measured shifts of 5 sites. So few sites, none of them in an alloy, make the known error itself unsure, and three of them are complex ions, which we calculated in salts of our own choice. We haven't compared this nucleus's calculated couplings with measured ones.", "Spin–orbit coupling is left out, which can move the gradients at and beside Os. In our tests it moved some heavy elements' by next to nothing, and Bi's in Bi₂Se₃ by over half.", "The gradients are those of the magnetic state, whose order, uneven filling of the orbitals or slight distortion can give a site a gradient or an asymmetry that the structure's symmetry forbids.", "The gradient at Os depends on how its open d shell is filled, which spin–orbit coupling, left out here, can change. In our tests on four salts of Fe with nearly degenerate d orbitals, the splittings were mostly 1.6 to 3 times too large.", "The remaining notes are on the crystal's structure and ground state.", "Without a U, r²SCAN can turn an insulating oxide or halide with moments into a metal.", "The magnetic orders were compared without spin–orbit coupling, which is strong on Os, and can change which is lowest.", "r²SCAN can give a metal moments that are too large, or that the real one lacks, and can choose the wrong order."], "caution": "The crystal's structure or ground state is in some doubt; see the notes after the results.", "values": {"sites": {"Os": {"isomer_shift_mm_per_s": -1.63, "quadrupole_coupling_mm_per_s": 16.75, "Vzz_1e21_V_per_m2": 23.5, "asymmetry": 0.77, "Vzz_axis": "along b", "contact_hyperfine_field_T": null}}}, "structure": {"cell": {"a": 6.53, "b": 11.301, "c": 6.679, "beta": 108.57}, "sites": [["Cs", "2a", 0, 0, 0], ["Cs", "4g", 0, 0.3295, 0], ["K", "4h", 0, 0.1659, 0.5], ["Os", "2d", 0, 0.5, 0.5], ["O", "4i", 0.3202, 0, 0.6809], ["O", "8j", 0.1773, 0.3804, 0.668]], "relaxed_in": "r²SCAN", "starting_structure": "a calculated one from the Alexandria database"}, "ground_state": {"method": "r²SCAN", "program": "dft", "energy_above_hull_meV_per_atom": 12, "magnetic_order": "ferromagnetic", "kind_of_order_is_decided_in_this_method": false}, "notes_on_the_results": {"notes": ["At Os the calculation gives a contact hyperfine field of −35.5 T, counted as positive along the crystal's net spin moment.", "By Löwdin's projections in the DFT code, Os's d orbitals hold 5.49 electrons, and dxy + dx²−y² − (dxz + dyz)/2 − dz² is +0.30, with z along the axis of Vzz. These counts move charge from anions to cations, so they compare only between sites with like neighbours, and to about 0.03 electron. A positive imbalance makes Vzz more positive, but uneven p orbitals, which aren't counted, often outweigh it.", "The remaining notes are on the crystal's structure and ground state.", "The magnetic order is undecided, since the lowest states are too close to rank with confidence.", "Spin–orbit coupling takes the ground state's density of states at the Fermi level from 0.28 to 0.34 per eV per atom."]}, "run_times": {"this_property": ["r²SCAN single point with electric field gradients (12 atoms, 768 k-points, spin-polarised): 1.8 min on 16 vCPUs (Intel Xeon).", "r²SCAN single point with electric field gradients on a coarser k-mesh as a check (12 atoms, 448 k-points, spin-polarised): 2.3 min on 16 vCPUs (Intel Xeon).", "r²SCAN single point (12 atoms, 8×8×8 k-mesh, spin-polarised): 2.9 min on 16 vCPUs (Intel Xeon).", "Together these used 1.9 vCPU-hours."]}}